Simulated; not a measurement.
{"formula": "VCuAl2", "space_group": "P4/mmm", "property": "electric field gradients and quadrupole couplings", "method": {"name": "r²SCAN", "program": "dft", "known_error": "In our tests on 74 crystals, none a known magnet or with a U, 83 quadrupole couplings lay typically 10% from the measured ones, but small ones can be far off, and in four salts with nearly degenerate d orbitals Fe's Mössbauer splittings were mostly 1.6 to 3 times too large."}, "notes": ["The gradients are for atoms at rest. Vzz is the tensor's principal value of largest size. A coupling is the size of eQVzz/h, for the isotope's tabulated quadrupole moment Q (Stone, IAEA, INDC(NDS)-0833, 2021).", "The gradients are those of the magnetic state, whose order, uneven filling of the orbitals or slight distortion can give a site a gradient or an asymmetry that the structure's symmetry forbids. Where it makes a site's atoms differ, the largest is given. An NQR line leaves out the hyperfine field of that order, which would split it.", "The remaining notes are on the crystal's structure and ground state.", "r²SCAN can give a metal moments that are too large, or that the real one lacks, and can choose the wrong order."], "caution": "Some of these results are doubtful; see the notes after them.", "values": {"sites": {"V": {"Vzz_1e21_V_per_m2": 0.9, "asymmetry": 0.0, "isotope": "51V", "quadrupole_coupling_size_MHz": 1.13, "highest_NQR_line_MHz": 0.243}, "Cu": {"Vzz_1e21_V_per_m2": 4.2, "asymmetry": 0.0, "Vzz_axis": "along c", "isotope": "63Cu", "quadrupole_coupling_size_MHz": 22.4, "highest_NQR_line_MHz": 11.2}, "Al": {"Vzz_1e21_V_per_m2": 1.61, "asymmetry": 0.73, "isotope": "27Al", "quadrupole_coupling_size_MHz": 5.72, "highest_NQR_line_MHz": 1.58}}}, "structure": {"cell": {"a": 3.95, "c": 3.492}, "sites": [["V", "1a", 0, 0, 0], ["Cu", "1c", 0.5, 0.5, 0], ["Al", "2e", 0, 0.5, 0.5]], "relaxed_in": "r²SCAN", "starting_structure": "a calculated one from the Alexandria database"}, "ground_state": {"method": "r²SCAN", "program": "dft", "energy_above_hull_meV_per_atom": 0, "magnetic_order": "antiferromagnetic"}, "notes_on_the_results": {"notes": ["By Löwdin's projections, Cu's d orbitals hold 9.69 electrons, and dxy + dx²−y² − (dxz + dyz)/2 − dz² is −0.03, with z along the axis of Vzz. These counts move charge from anions to cations, so they compare only between sites with like neighbours, and to about 0.03 electron. A positive imbalance makes Vzz more positive, but uneven p orbitals, which aren't counted, often outweigh it.", "At V and Al, a coarser mesh of k-points may change the gradient by up to a quarter, or by 0.04 × 10²¹ V/m² where it is small."]}, "run_times": {"this_property": ["r²SCAN single point with electric field gradients, 2 runs (8 atoms, spin-polarised): 39 s (1,664 k-points) and 60 s (3,630 k-points) on 16 vCPUs (AMD EPYC).", "r²SCAN single point (8 atoms, 784 k-points, spin-polarised): 68 s on 4 vCPUs (AMD EPYC).", "Together these used 31 vCPU-minutes."]}}